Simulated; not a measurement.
{"material": "amorphous Ti₆₇Si₁₃Y₁₃Ta₇ oxide", "family": "amorphous high-κ oxides", "design": {"base": "Ti", "second": "Ta", "second_percent": 7, "third": "Si", "third_percent": 13, "fourth": "Y", "fourth_percent": 13, "nitrogen": 0}, "nominal_atomic_percent": {"O": 66.33, "Si": 4.38, "Ta": 2.36, "Ti": 22.56, "Y": 4.38}, "method": "One cell of this glass, which learned potentials quenched from the melt and DFT then relaxed. One cell's values scatter about the glass's. Springs kept the hot anions from pairing. So fast a quench leaves more disorder than a real glass has, and the composition may really crystallise or unmix. VASP then calculated the cells in r²SCAN+rVV10 at one k-point, without spin. A cell counts as relaxed if no force is over 0.15 eV/Å. A learned potential proposes how the ions follow a strain or a field, and directions in which it slides are pinned. That can leave one cell's modulus a fifth too high. The moduli are Voigt's averages, an upper bound. Neighbours are counted within 1.32 times the cation's usual distance to its three nearest anions, and their means are over the cations. The mean bond length averages each kind of bond's median. The formation energy is from the elements' crystals and molecules, whose runs had their own cutoff and k-meshes, with no correction. The electrons' responses are plain r²SCAN's. The spectrum is of independent electrons on a finer mesh, with the empty bands raised by HSE06's shift. Tauc's line is fitted where α is 30,000 to 200,000 per cm, and no gap is given where it ends well below the cells' lowest transitions. The index is at 633 nm, from ε∞ in a finite field, with that spectrum's dispersion.", "check_against_measurements": {"summary": "Against measurements on dense films and bulk glasses of oxides and oxynitrides, this method's mean error, and its root-mean-square error in a change, were: density 1% low and 5% (45 cases); Young's modulus 18% low and 21% (29 cases); index 1% high and 3% (34 cases); dielectric constant κ 3% low and 37% (76 cases); Tauc gap 13% low and 23% (31 cases, and 1 with no value). Over amorphous materials of all sorts, they were 1% high and 2% for 50 bond lengths, and 1% high and 13% for 53 coordination numbers. No formation energy or thermal conductivity was compared.", "properties": {"density": {"bar": "met", "least_change_taken_as_resolved": "12%"}, "Young's modulus": {"bar": "missed, with an error in a change of 21% (23% among films), against a bar of 11% and 64% for predicting no change", "least_change_taken_as_resolved": "26%"}, "refractive index": {"bar": "missed, with an error in a change of 4.1% among films, against a bar of 3.5% and 19% for predicting no change", "least_change_taken_as_resolved": "7%"}, "dielectric constant κ": {"bar": "missed, with an error in a change of 37% (45% among films), against a bar of 15% and 90% for predicting no change", "least_change_taken_as_resolved": "57%"}, "Tauc gap": {"bar": "missed, with an error in a change of 23%, against a bar of 9% and 39% for predicting no change", "least_change_taken_as_resolved": "26%"}, "mean bond length": {"bar": "missed, with an error in a change of 2.7% among films, against a bar of 2% and 22% for predicting no change", "least_change_taken_as_resolved": "4%"}, "mean coordination number": {"bar": "missed, with an error in a change of 13% (15% among films), against a bar of 10% and 69% for predicting no change", "least_change_taken_as_resolved": "17%"}}}, "atoms_in_the_cell": {"O": 67, "Si": 5, "Ta": 2, "Ti": 23, "Y": 4}, "density_g_per_cm3": 4.094, "youngs_modulus_gpa": 109.681, "mean_coordination": 5.471, "mean_bond_length_angstrom": 1.963, "formation_energy_ev_per_atom": -3.305, "static_dielectric_constant": 18.66, "refractive_index": 2.163, "tauc_gap_ev": 4.263, "bulk_modulus_gpa": 87.366, "shear_modulus_gpa": 42.487, "electronic_dielectric_constant": 4.454, "hse06_gap_between_levels_at_gamma_ev": 4.314, "failures": [], "structure_from_the_learned_potential": {"cubic_cell_side_angstrom": 10.683, "positions_angstrom": {"O": [[5.625, 2.843, 1.433], [4.37, 10.408, 9.294], [4.709, 5.744, 9.955], [6.906, 10.074, 4.652], [6.747, 7.491, 3.12], [6.153, 4.219, 8.591], [6.077, 3.573, 5.769], [8.843, 1.289, 0.223], [0.708, 0.815, 6.438], [9.105, 3.77, 6.249], [0.569, 1.602, 1.189], [1.8, 8.435, 8.519], [3.518, 9.276, 6.345], [4.462, 7.749, 8.141], [10.049, 5.863, 7.822], [8.899, 3.356, 8.795], [10.635, 2.679, 4.373], [8.196, 10.038, 1.731], [7.279, 1.861, 7.421], [0.623, 10.233, 10.464], [10.158, 0.301, 2.999], [10.253, 8.726, 1.277], [2.676, 7.371, 0.205], [3.238, 1.843, 0.27], [6.994, 5.257, 1.917], [8.033, 8.909, 6.684], [8.964, 8.738, 3.799], [3.448, 3.456, 3.006], [4.595, 6.391, 1.782], [2.515, 9.825, 1.792], [4.464, 5.613, 6.935], [5.798, 10.666, 6.77], [8.966, 0.326, 8.117], [9.021, 0.631, 5.271], [0.353, 5.064, 4.647], [1.08, 4.101, 2.16], [6.52, 1.779, 9.962], [8.549, 4.352, 3.872], [1.129, 3.48, 7.121], [2.963, 4.016, 5.331], [1.95, 1.568, 3.801], [8.633, 6.85, 5.403], [10.65, 4.89, 10.317], [3.432, 3.197, 8.177], [5.345, 5.3, 3.97], [3.483, 7.556, 4.319], [9.045, 3.792, 1.405], [5.827, 7.638, 5.711], [2.032, 0.469, 8.589], [4.039, 10.201, 3.851], [2.159, 6.546, 6.356], [1.764, 5.394, 8.589], [1.464, 7.701, 2.672], [0.781, 2.653, 9.624], [5.024, 1.822, 4.292], [7.335, 5.708, 7.089], [7.865, 7.599, 0.432], [5.624, 0.24, 1.367], [5.13, 8.285, 0.147], [7.258, 9.759, 9.696], [7.122, 7.325, 8.665], [3.373, 1.292, 6.267], [7.65, 1.634, 2.936], [9.393, 8.291, 8.946], [9.359, 6.381, 2.474], [10.568, 8.025, 6.653], [1.177, 9.582, 4.55]], "Si": [[8.515, 4.968, 2.381], [4.236, 6.938, 0.307], [9.804, 4.003, 4.828], [5.884, 6.14, 2.712], [7.947, 8.29, 9.672]], "Ta": [[7.343, 3.772, 7.031], [7.689, 0.091, 6.556]], "Ti": [[10.675, 4.242, 8.653], [8.659, 8.104, 1.983], [1.656, 1.231, 10.366], [2.062, 1.82, 7.326], [8.214, 1.704, 9.185], [1.718, 3.536, 3.794], [8.706, 7.119, 7.27], [9.992, 0.067, 1.142], [2.629, 9.017, 3.619], [6.893, 1.645, 1.259], [0.487, 0.76, 4.577], [4.062, 7.404, 6.01], [1.501, 8.51, 1.062], [4.614, 3.714, 4.494], [3.497, 9.235, 8.166], [2.777, 4.602, 7.229], [4.648, 0.365, 5.391], [1.067, 6.93, 7.7], [5.612, 9.967, 10.473], [5.713, 6.054, 8.26], [0.065, 3.486, 0.822], [7.344, 8.13, 4.847], [8.293, 0.078, 3.531]], "Y": [[3.842, 1.299, 2.404], [4.79, 3.291, 10.061], [10.671, 7.315, 4.449], [0.145, 9.886, 8.045]]}}, "structure_relaxed_by_dft": {"cubic_cell_side_angstrom": 10.712, "positions_angstrom": {"O": [[5.544, 2.878, 1.444], [4.501, 10.422, 9.285], [4.713, 5.757, 9.987], [6.957, 10.11, 4.647], [6.767, 7.556, 3.144], [6.167, 4.244, 8.602], [6.101, 3.587, 5.761], [8.857, 1.257, 0.231], [0.686, 0.799, 6.463], [9.15, 3.81, 6.36], [0.567, 1.684, 0.995], [1.812, 8.394, 8.556], [3.554, 9.337, 6.393], [4.497, 7.774, 8.155], [10.07, 5.846, 7.929], [8.973, 3.341, 8.873], [10.662, 2.709, 4.457], [8.218, 10.034, 1.75], [7.345, 1.886, 7.45], [0.622, 10.242, 10.457], [10.194, 0.391, 2.939], [10.273, 8.769, 1.293], [2.666, 7.353, 0.231], [3.204, 1.847, 0.194], [6.99, 5.287, 2.009], [8.053, 8.946, 6.711], [9.009, 8.794, 3.83], [3.422, 3.486, 3.02], [4.6, 6.427, 1.814], [2.491, 9.848, 1.772], [4.5, 5.641, 6.948], [5.826, 0.063, 6.724], [8.988, 0.306, 8.132], [9.069, 0.628, 5.256], [0.335, 5.116, 4.762], [1.037, 4.199, 2.326], [6.574, 1.875, 10.01], [8.581, 4.353, 3.946], [1.146, 3.533, 7.004], [3.017, 4.05, 5.335], [1.919, 1.595, 3.807], [8.649, 6.881, 5.444], [0.288, 4.474, 10.303], [3.444, 3.219, 8.184], [5.324, 5.378, 4.027], [3.464, 7.647, 4.356], [9.026, 3.885, 1.432], [5.84, 7.687, 5.711], [2.186, 0.254, 8.529], [3.982, 10.29, 3.854], [2.2, 6.582, 6.377], [1.777, 5.36, 8.563], [1.446, 7.726, 2.7], [0.828, 2.248, 9.058], [5.005, 1.853, 4.275], [7.33, 5.744, 7.105], [7.906, 7.594, 0.463], [5.608, 0.283, 1.357], [5.12, 8.283, 0.158], [7.293, 9.771, 9.775], [7.174, 7.341, 8.711], [3.332, 1.343, 6.289], [7.655, 1.645, 2.898], [9.426, 8.301, 8.997], [9.372, 6.415, 2.563], [10.587, 8.007, 6.709], [1.151, 9.654, 4.546]], "Si": [[8.511, 5.014, 2.473], [4.23, 6.929, 0.326], [9.833, 4.038, 4.922], [5.883, 6.207, 2.764], [7.985, 8.3, 9.737]], "Ta": [[7.326, 3.801, 7.06], [7.723, 0.108, 6.559]], "Ti": [[0.028, 4.119, 8.536], [8.672, 8.14, 2.019], [1.687, 1.146, 10.223], [1.966, 1.804, 7.381], [8.272, 1.702, 9.216], [1.728, 3.559, 3.903], [8.749, 7.122, 7.33], [10.02, 0.069, 1.115], [2.614, 9.076, 3.621], [6.834, 1.709, 1.242], [0.45, 0.775, 4.589], [4.084, 7.456, 6.048], [1.488, 8.503, 1.086], [4.64, 3.741, 4.461], [3.497, 9.292, 8.204], [2.831, 4.615, 7.218], [4.591, 0.429, 5.413], [1.097, 6.913, 7.73], [5.638, 9.95, 10.538], [5.724, 6.114, 8.278], [0.039, 3.489, 1.046], [7.388, 8.179, 4.887], [8.303, 0.101, 3.516]], "Y": [[3.797, 1.333, 2.374], [4.776, 3.313, 10.054], [10.693, 7.347, 4.491], [0.145, 9.867, 8.072]]}}, "run_times": ["melt and quench on the learned potential PET-MAD-S 1.6 (with VASP's single points, to correct its pressure), 6 runs (98 to 101 atoms): 7,977 to 9,023 s each on 4 vCPUs (AMD EPYC).", "r²SCAN+rVV10 relaxation in VASP, 6 runs (98 to 101 atoms): 485 to 1,483 s each on 16 vCPUs (AMD EPYC, Intel Xeon).", "r²SCAN response to a field in VASP, 4 runs (98 to 101 atoms): 1,050 to 2,161 s each on 16 vCPUs (AMD EPYC, Intel Xeon).", "r²SCAN+rVV10 force constants in VASP, 4 runs (98 to 101 atoms): 631 to 1,044 s each on 16 vCPUs (AMD EPYC, Intel Xeon).", "r²SCAN+rVV10 elastic constants in VASP, 6 runs (98 to 101 atoms): 964 to 1,559 s each on 16 vCPUs (AMD EPYC, Intel Xeon).", "HSE06 levels in VASP, 4 runs (98 to 101 atoms): 218 to 431 s each on 16 vCPUs (AMD EPYC, Intel Xeon).", "r²SCAN optical spectrum in VASP, 4 runs (98 to 101 atoms): 682 to 736 s each on 16 vCPUs (AMD EPYC)."]}